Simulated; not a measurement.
{"formula": "Zr4Fe4Si7", "space_group": "I4/mmm", "property": "Bader charges", "method": {"name": "r²SCAN, with Bader's analysis of the density", "program": "our DFT code", "known_error": "In our tests on over 100 crystals, our DFT code's and VASP's mean charges of an element differed by 0.01 e in the median, and by about 0.3 e at most, in perchlorates, where our DFT code's match a calculation with all the electrons."}, "notes": ["Sites are numbered by element in the order of the structure's list, and are given only where an element's atoms differ by 0.05 e or more.", "A Bader charge is not an oxidation state: in a salt it's usually smaller, and in an alloy it also counts how the atoms share the space.", "Our own script averages the atoms' charges, and gives any maximum of the density on a bond between two like atoms of a non-metal or metalloid to those atoms.", "Electrons between the atoms, as in an electride, count as an atom's unless the density has a maximum there.", "The remaining notes are on the crystal's structure and ground state.", "r²SCAN can give a metal moments that are too large, or that the real one lacks, and can choose the wrong order."], "structure": {"cell": {"a": 13.122, "c": 4.996}, "sites": [["Zr", "8h", 0.3632, 0.3632, 0], ["Zr", "8i", 0.1973, 0, 0], ["Fe", "16k", 0.1478, 0.6478, 0.25], ["Si", "4e", 0, 0, 0.2489], ["Si", "8h", 0.2103, 0.2103, 0], ["Si", "8i", 0.4098, 0, 0], ["Si", "8j", 0.201, 0.5, 0]], "relaxed_in": "r²SCAN", "starting_structure": "a measured one from the Crystallography Open Database"}, "values": {"mean_charges_e": {"Zr": 1.4, "Fe": -0.27, "Si": -0.64}, "charges_of_unlike_sites_e": {"Si1": -1.44, "Si2": -0.87, "Si3": -0.04, "Si4": -0.62}, "mean_basin_volumes_Å3": {"Zr": 13.9, "Fe": 11.9, "Si": 15.9}}, "ground_state": {"method": "r²SCAN", "program": "our DFT code", "energy_above_hull_meV_per_atom": 0, "magnetic_order": "antiferromagnetic"}, "run_times": {"this_property": ["Our DFT code, r²SCAN single point with Bader charges (60 atoms, 108 k-points, spin-polarised): 2.4 min on 16 vCPUs (AMD EPYC)."]}}